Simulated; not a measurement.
{"formula": "LaBi3Se6", "space_group": "P2_1/m", "property": "point defect", "of": {"defect": "interstitial H"}, "method": {"name": "r²SCAN+rVV10 supercell at one k-point, searched from several starting structures in PBEsol, corrected for its size, and set against HSE06's band edges", "program": "VASP 6.6.1, with our DFT code for the band edges and the permittivity, and pydefect 0.10.1 for the correction", "known_error": "Hydrogen's levels were 0.07 eV from measured ones on average in eight semiconductors; formation energies were 0.5 eV off for Schottky and Frenkel pairs, nearly all in halides, and a like calculation of neutral oxygen vacancies was 0.8 eV off."}, "notes": ["Charges from +1 to −1 were calculated, in a supercell of 60 atoms whose images lie 12.1 Å apart. There, at one mean-value k-point, away from Γ, VASP relaxed eleven defect structures with PBEsol, and then, with r²SCAN+rVV10, the best at each charge that the defect held. A relaxation stops, often at its first step in the second functional, once it is predicted to gain under 4 meV more in the first or 8 meV in the second, and that gain is counted. One that runs out of steps may have up to 50 meV left. The size correction (after Kumagai and Oba) uses a static permittivity of 24 to 43 by axis.", "H₂ is taken as no richer than at 1000 K and 1 bar, and all else is at 0 K.", "Only its likeliest places were calculated, so a lower one may have been missed. Only the nearest neighbours are listed, so longer bonds may be left out.", "The remaining notes are on the crystal's structure and ground state.", "Without spin–orbit coupling, the gap in r²SCAN+rVV10 of a compound of Pb, Bi or Po can be far wider than the real one, as it is in PbTe and Bi₂Te₃.", "With spin–orbit coupling a gap in r²SCAN+rVV10 is usually too narrow, so it needn't be nearer the real one than the gap without."], "caution": "The crystal's structure or ground state is in some doubt; see the notes after the results.", "values": {"host_band_gap_eV": 1.57, "stable_charges": [1, -1], "transition_levels": [{"charges": "+1/-1", "above_valence_band_eV": 1.02, "below_conduction_band_eV": 0.55}], "formation_energy_with_fermi_level_at_valence_band_top_eV": {"+1": 0.59, "-1": 2.64}, "formation_energy_with_fermi_level_in_mid_gap_eV": 1.38, "growth_for_these_energies": {"favours_the_defect": "most", "chemical_potentials_from_elements_at_0_K_eV": {"H": -0.71}, "in_equilibrium_with": ["H₂ gas at 1000 K and 1 bar"]}}, "structure": {"cell": {"a": 12.213, "b": 4.164, "c": 12.117, "beta": 108.36}, "sites": [["La", "2e", 0.1918, 0.25, 0.0419], ["Bi", "2e", 0.3385, 0.25, 0.4434], ["Bi", "2e", 0.5978, 0.25, 0.1505], ["Bi", "2e", 0.9711, 0.25, 0.6905], ["Se", "2e", 0.1193, 0.25, 0.4758], ["Se", "2e", 0.2439, 0.25, 0.8015], ["Se", "2e", 0.5723, 0.25, 0.3958], ["Se", "2e", 0.6065, 0.25, 0.9229], ["Se", "2e", 0.7701, 0.25, 0.7508], ["Se", "2e", 0.9669, 0.25, 0.1111]], "relaxed_in": "r²SCAN+rVV10", "starting_structure": "a calculated one from the Alexandria database"}, "ground_state": {"method": "r²SCAN+rVV10", "program": "our DFT code", "energy_above_hull_meV_per_atom": 3, "magnetic_order": "none"}, "notes_on_the_results": {"notes": ["Aligned by the mean electrostatic potential, HSE06's valence-band top lies 0.18 eV below r²SCAN+rVV10's, and its conduction-band bottom 0.10 eV above r²SCAN+rVV10's, whose gap is 1.29 eV with the supercell's settings. These values leave out spin–orbit coupling, which narrows the ground state's gap by 0.72 eV. Unless it is said below, a deep level stays put while those edges move, so its depth changes by that edge's shift.", "The level (+1/−1) takes more than one electron at once (negative U), and there the charge 0 lies 0.54 eV higher by a hydrogen-like estimate.", "At a charge of +1, it has 1 Se at 1.49 Å. At a charge of −1, it has 1 Bi at 2.02 Å and 1 La at 2.33 Å, and one Bi atom has moved 0.7 Å towards it.", "The remaining notes are on the crystal's structure and ground state.", "The ground state's band edges weren't searched for again with spin–orbit coupling, so its gap with that may be too wide."]}, "run_times": {"this_property": ["Our DFT code, r²SCAN single point (20 atoms, 18 k-points): 16 s on 4 vCPUs (AMD EPYC).", "Our DFT code, r²SCAN single point (20 atoms, 81 k-points): 19 s on 16 vCPUs (Intel Xeon).", "Our DFT code, r²SCAN single point with band energies, 2 runs (20 atoms, 18 k-points): 16 s (bands at 34 k-points) and 33 s (bands at 67 k-points) on 16 vCPUs (AMD EPYC).", "Our DFT code, r²SCAN single point with band energies, 2 runs (20 atoms): 26 s (18 k-points, bands at 11 k-points) and 33 s (36 k-points, bands at 4 k-points) on 4 vCPUs (AMD EPYC).", "Our DFT code, HSE06 single point with band energies (20 atoms, 36 k-points, bands at 4 k-points): 94 min on 32 vCPUs (AMD EPYC).", "Our DFT code, r²SCAN DFPT Γ-point phonons, permittivity and Born charges with their ground state (20 atoms, 48 k-points, further k-points of its own for the field's response): 6.4 min on 16 vCPUs (AMD EPYC).", "pydefect, finite-size charge corrections, 11 runs: 2 to 3 s each on 4 vCPUs (AMD EPYC), summing to 24 s.", "Its runs, timed or not, include those on the perfect crystal, and any on an element, but not those behind its hull of competing phases."]}}